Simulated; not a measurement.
{"material": "amorphous SiO₂/largely crystalline HfO₂ with an oxide layer of 50% Be and 50% Cs", "family": "dipole layers between amorphous silica and largely crystalline hafnia", "design": {"dopant": "Cs", "codopant": "Be", "share": 50}, "added_cations_1e14_per_cm2": {"Be": 3.63, "Cs": 3.63}, "method": "Learned potentials made this structure. NEP89 quenched the two films, and PET-MAD relaxed them, and then, with every mass set to 25 u, melted the middle of the stack at 5000 K, held it at 3200 K for 4.5 ps, cooled it to 1400 K in 9 ps and then to 100 K, and relaxed it. r²SCAN at 500 eV (PAW, Γ point, dipole correction) then relaxed it for up to 12 steps, towards 0.12 eV/Å. Atoms tagged 0 stayed where the potentials put them, and those tagged 2 moved as one body. The undoped stacks' and crystalline oxides' values were calculated beforehand in the DFT code, with the same PAW files. A threshold shift is the vacuum step of a blank, which is the same stack with a layer of HfO₂, less this stack's.", "check_against_measurements": "This method missed its check: for six elements, differences between mean shifts were 0.32 V off, where 0.25 was allowed and predicting no change gives 0.44. That supports a large change's direction, and not its size. The other quantities are unchecked. No measured shift was compared for Be. No measured shift was compared for Cs.", "limits": "There is no silicon channel, gate metal or fixed charge, and the layer was put at the interface by hand. The potentials have no explicit long-range electrostatics. PET-MAD's energies favour large dipoles more than r²SCAN's do, so it probably exaggerates differences between layers. The slab's free faces can set its gap. The melt's height is fixed by an assumed volume for each oxide, which the added thickness mostly repeats.", "note": "This is one small glass. Its step scatters from glass to glass by 0.6 to 1.2 V, depending on the layer, so only the mean of many is a prediction. A state's shares are as the DFT code divides it among the atoms, and another division would give other shares.", "zero_of_the_shifts": "The blank only adds HfO₂ to HfO₂, which should shift nothing, yet its vacuum step lies 0.26 ± 0.05 V from that of the stack with no layer, for an unknown cause. So the zero of these shifts is unsure by about that much, and those from the blank were mostly more negative than the measured ones.", "threshold_shift_of_all_cells_V": {"mean": -1.373, "standard_error": 0.101, "cells": 124, "mean_from_the_stack_with_no_layer": -1.105}, "r2SCAN": {"vacuum_step_hafnia_less_silica_eV": -0.649, "slab_gap_eV": 4.053, "highest_filled_state_shares": {"Si": 0.03, "O": 0.94, "Hf": 0.0, "Be": 0.01, "Cs": 0.03}, "lowest_empty_state_shares": {"Si": 0.0, "O": 0.43, "Hf": 0.57, "Be": 0.0, "Cs": 0.0}, "threshold_shift_V": -0.956, "largest_force_left_eV_per_angstrom": 0.193, "dopants": {"Be": {"effective_coordination_number": 3.21, "oxygen_bond_angstrom": 1.559, "share_of_its_oxygens_on_Si": 0.36, "share_of_its_oxygens_on_Hf": 0.73}, "Cs": {"effective_coordination_number": 7.83, "oxygen_bond_angstrom": 3.272, "share_of_its_oxygens_on_Si": 0.43, "share_of_its_oxygens_on_Hf": 0.57}}, "Si_O_Si_bridges": 45, "oxygens_on_one_Si": 6, "O_O_bonds": 0}, "structure_from_the_learned_potentials": {"cell_angstrom": [10.5, 10.5, 29.0], "elements": "Si Si O O Si O O Si O Si Si Si O O O O Si Si O O O O Si O O O O O Si O Si O O O O O Si O Si O Si O O O O O O O O O Si O Si Si Si Si O Si O O O O O Si Si O O O O O O Si O Hf O Hf O O O O O O O O O Hf O Hf Hf O O O O O O Hf Hf O Hf Hf O O O O O O Hf Hf O Hf Hf Hf O O Hf O Hf O O Hf O Hf O O Hf Hf O Hf O O O O O O Hf O O O O Hf O Hf O O O Be Be Cs O O Cs O Cs Be Cs O Be O", "tags": "01100001000110100010110101011010010101101011100000010111000111101101010122212111112121121221121211112112222111212221222222221211222111221122111111111111111111", "positions_angstrom": [[4.136, 7.156, 6.316], [8.474, 9.752, 12.944], [7.937, 2.518, 11.146], [8.192, 3.64, 8.635], [0.783, 10.255, 5.968], [3.46, 0.611, 9.0], [5.888, 6.121, 8.535], [4.042, 6.439, 11.522], [10.328, 5.417, 7.913], [1.398, 2.364, 6.462], [1.23, 7.497, 5.887], [6.844, 5.773, 12.038], [8.96, 9.209, 11.441], [1.045, 3.868, 6.038], [2.547, 2.831, 9.885], [9.166, 0.664, 8.833], [3.33, 0.616, 7.393], [4.938, 7.411, 8.932], [3.409, 3.22, 13.378], [4.761, 0.127, 6.854], [4.978, 1.406, 13.572], [6.69, 4.76, 10.747], [5.347, 4.935, 7.513], [3.108, 1.02, 11.706], [4.253, 4.158, 8.422], [6.892, 10.071, 12.999], [7.31, 9.97, 7.069], [1.398, 6.505, 9.81], [9.148, 7.675, 11.064], [4.71, 5.647, 6.197], [10.382, 3.845, 11.357], [0.608, 2.029, 7.843], [0.932, 1.259, 5.333], [1.111, 0.52, 10.003], [3.703, 7.352, 7.875], [3.665, 5.099, 10.745], [5.804, 9.42, 7.138], [4.803, 2.816, 11.031], [7.955, 3.877, 10.227], [8.168, 1.87, 6.688], [0.017, 1.452, 9.23], [9.794, 10.191, 6.565], [9.868, 3.224, 12.75], [9.229, 0.741, 12.826], [2.612, 6.878, 12.205], [0.265, 6.257, 5.444], [1.03, 7.616, 7.517], [5.348, 8.243, 6.07], [2.071, 10.156, 6.987], [5.714, 8.797, 8.641], [7.937, 3.423, 7.061], [10.446, 2.687, 10.255], [8.584, 0.428, 7.312], [2.569, 1.218, 10.186], [3.902, 3.725, 9.966], [1.284, 6.33, 11.404], [6.418, 3.913, 6.884], [10.377, 4.962, 6.351], [2.784, 7.264, 5.46], [4.441, 7.551, 10.441], [10.467, 7.118, 11.919], [9.231, 4.798, 10.718], [7.442, 5.144, 13.372], [0.256, 6.779, 8.682], [4.134, 2.148, 12.396], [7.751, 6.995, 11.517], [2.973, 2.084, 6.763], [9.518, 7.48, 9.472], [0.846, 8.879, 5.117], [1.145, 4.751, 11.752], [8.918, 4.305, 6.106], [8.601, 2.19, 12.626], [3.509, 0.292, 23.819], [10.128, 7.29, 22.355], [5.995, 2.04, 22.055], [9.09, 1.942, 19.573], [5.992, 5.539, 22.062], [0.592, 2.375, 18.528], [4.443, 3.951, 16.664], [9.614, 2.448, 15.412], [6.198, 1.881, 17.57], [2.939, 8.457, 18.041], [0.743, 9.038, 22.063], [8.976, 1.33, 17.591], [0.741, 5.54, 22.068], [0.753, 5.232, 19.555], [1.435, 0.036, 16.73], [2.216, 2.041, 23.447], [3.175, 10.38, 17.729], [8.757, 3.789, 23.824], [8.718, 2.045, 21.86], [4.672, 7.754, 20.161], [9.444, 5.643, 18.668], [3.471, 2.047, 21.863], [6.917, 3.878, 15.728], [10.128, 3.79, 22.352], [1.739, 1.763, 20.094], [2.177, 3.773, 20.164], [7.65, 5.514, 19.432], [3.54, 3.96, 18.645], [5.993, 9.039, 22.06], [6.671, 0.49, 15.484], [7.48, 0.504, 19.742], [3.469, 9.038, 21.866], [3.506, 3.789, 23.822], [8.715, 5.539, 21.867], [2.214, 5.538, 23.452], [2.702, 8.335, 19.976], [2.354, 10.333, 19.67], [5.985, 1.941, 19.561], [2.214, 9.038, 23.45], [7.779, 2.031, 16.093], [8.757, 0.292, 23.814], [8.756, 7.29, 23.825], [7.464, 9.038, 23.448], [1.073, 7.159, 20.13], [10.132, 0.29, 22.347], [6.316, 3.788, 23.873], [3.466, 5.539, 21.865], [7.465, 2.041, 23.444], [3.506, 7.289, 23.82], [4.881, 0.29, 22.349], [6.318, 0.292, 23.873], [1.066, 3.788, 23.879], [0.446, 1.743, 16.679], [7.463, 5.538, 23.45], [7.538, 3.308, 19.626], [3.793, 2.589, 15.303], [1.068, 0.291, 23.873], [1.066, 7.292, 23.883], [6.315, 7.29, 23.876], [1.957, 2.746, 15.808], [4.984, 0.281, 20.296], [10.422, 0.602, 20.29], [4.878, 3.789, 22.348], [8.718, 9.036, 21.865], [5.438, 9.782, 17.837], [10.076, 3.675, 20.342], [0.744, 2.042, 22.06], [4.878, 7.288, 22.349], [6.413, 5.289, 17.954], [6.175, 9.152, 19.638], [7.363, 7.534, 19.528], [4.936, 3.691, 20.086], [9.065, 8.884, 14.124], [5.662, 0.511, 16.771], [5.959, 4.385, 16.843], [9.825, 8.721, 18.106], [2.087, 5.242, 18.099], [3.314, 1.953, 18.58], [0.375, 5.234, 15.015], [7.494, 2.476, 13.78], [6.622, 7.783, 15.348], [7.22, 3.948, 14.227], [1.358, 9.702, 13.53], [4.155, 0.797, 16.153], [6.256, 0.568, 13.934], [5.324, 6.265, 12.482]]}, "structure_after_r2SCAN": {"cell_angstrom": [10.5, 10.5, 29.0], "elements": "Si Si O O Si O O Si O Si Si Si O O O O Si Si O O O O Si O O O O O Si O Si O O O O O Si O Si O Si O O O O O O O O O Si O Si Si Si Si O Si O O O O O Si Si O O O O O O Si O Hf O Hf O O O O O O O O O Hf O Hf Hf O O O O O O Hf Hf O Hf Hf O O O O O O Hf Hf O Hf Hf Hf O O Hf O Hf O O Hf O Hf O O Hf Hf O Hf O O O O O O Hf O O O O Hf O Hf O O O Be Be Cs O O Cs O Cs Be Cs O Be O", "tags": "01100001000110100010110101011010010101101011100000010111000111101101010122212111112121121221121211112112222111212221222222221211222111221122111111111111111111", "positions_angstrom": [[4.136, 7.156, 6.316], [8.436, 9.654, 12.99], [7.93, 2.458, 11.105], [8.192, 3.64, 8.635], [0.783, 10.255, 5.968], [3.46, 0.611, 9.0], [5.888, 6.121, 8.535], [4.017, 6.413, 11.504], [10.328, 5.417, 7.913], [1.398, 2.364, 6.462], [1.23, 7.497, 5.887], [6.834, 5.784, 11.985], [8.998, 9.203, 11.481], [1.045, 3.868, 6.038], [2.504, 2.837, 9.828], [9.166, 0.664, 8.833], [3.33, 0.616, 7.393], [4.938, 7.411, 8.932], [3.467, 3.235, 13.231], [4.761, 0.127, 6.854], [4.955, 1.238, 13.335], [6.675, 4.732, 10.725], [5.347, 4.935, 7.513], [3.003, 1.032, 11.665], [4.253, 4.158, 8.422], [6.842, 9.857, 12.978], [7.31, 9.97, 7.069], [1.378, 6.464, 9.815], [9.149, 7.676, 11.052], [4.71, 5.647, 6.197], [10.362, 3.796, 11.4], [0.608, 2.029, 7.843], [0.932, 1.259, 5.333], [1.09, 0.487, 9.947], [3.703, 7.352, 7.875], [3.651, 5.067, 10.739], [5.804, 9.42, 7.138], [4.79, 2.747, 10.919], [7.946, 3.846, 10.229], [8.168, 1.87, 6.688], [0.007, 1.453, 9.224], [9.794, 10.191, 6.565], [9.83, 3.122, 12.76], [9.11, 0.692, 12.976], [2.593, 6.85, 12.193], [0.265, 6.257, 5.444], [1.03, 7.616, 7.517], [5.348, 8.243, 6.07], [2.071, 10.156, 6.987], [5.714, 8.797, 8.641], [7.937, 3.423, 7.061], [10.452, 2.666, 10.266], [8.584, 0.428, 7.312], [2.523, 1.226, 10.143], [3.873, 3.703, 9.938], [1.26, 6.281, 11.413], [6.418, 3.913, 6.884], [10.377, 4.962, 6.351], [2.784, 7.264, 5.46], [4.409, 7.537, 10.428], [10.44, 7.076, 11.912], [9.213, 4.752, 10.755], [7.445, 5.141, 13.305], [0.256, 6.779, 8.682], [4.132, 2.085, 12.295], [7.728, 7.005, 11.439], [2.973, 2.084, 6.763], [9.526, 7.501, 9.46], [0.846, 8.879, 5.117], [1.116, 4.712, 11.786], [8.918, 4.305, 6.106], [8.525, 2.14, 12.617], [2.959, 0.488, 23.5], [9.578, 7.486, 22.037], [5.445, 2.236, 21.737], [8.56, 2.126, 19.26], [5.442, 5.735, 21.744], [0.169, 2.63, 18.23], [3.971, 4.262, 16.58], [9.052, 3.116, 15.496], [5.704, 2.007, 17.264], [2.37, 8.686, 17.683], [0.193, 9.234, 21.745], [8.579, 1.414, 17.303], [0.191, 5.737, 21.75], [0.262, 5.47, 19.337], [0.975, 0.375, 16.412], [1.666, 2.237, 23.129], [2.668, 10.61, 17.42], [8.207, 3.985, 23.506], [8.168, 2.241, 21.541], [4.147, 7.952, 19.837], [9.044, 5.922, 18.341], [2.921, 2.243, 21.545], [6.098, 3.805, 15.305], [9.578, 3.986, 22.034], [1.241, 1.943, 19.819], [1.632, 3.956, 19.929], [7.258, 5.684, 19.066], [2.998, 4.188, 18.437], [5.443, 9.235, 21.742], [6.397, 0.432, 15.368], [6.96, 0.726, 19.446], [2.919, 9.234, 21.548], [2.956, 3.985, 23.503], [8.165, 5.735, 21.549], [1.664, 5.735, 23.134], [2.189, 8.537, 19.63], [1.86, 10.531, 19.363], [5.424, 2.125, 19.259], [1.664, 9.234, 23.132], [7.306, 2.138, 15.921], [8.207, 0.488, 23.496], [8.206, 7.486, 23.507], [6.914, 9.234, 23.13], [0.547, 7.407, 19.877], [9.582, 0.486, 22.028], [5.766, 3.984, 23.555], [2.916, 5.735, 21.547], [6.915, 2.237, 23.126], [2.956, 7.485, 23.502], [4.331, 0.486, 22.031], [5.768, 0.488, 23.555], [0.516, 3.984, 23.561], [0.039, 2.149, 16.369], [6.913, 5.734, 23.132], [7.013, 3.493, 19.239], [3.559, 2.817, 15.202], [0.518, 0.487, 23.555], [0.516, 7.488, 23.565], [5.765, 7.486, 23.558], [1.672, 3.008, 15.548], [4.464, 0.462, 19.986], [9.919, 0.814, 19.971], [4.328, 3.985, 22.03], [8.168, 9.232, 21.547], [4.968, 9.899, 17.582], [9.5, 3.904, 20.011], [0.194, 2.238, 21.742], [4.328, 7.484, 22.031], [6.238, 5.501, 17.436], [5.694, 9.314, 19.372], [6.855, 7.679, 19.225], [4.454, 3.935, 19.79], [9.034, 8.757, 14.149], [5.244, 0.562, 16.516], [5.497, 4.577, 16.52], [9.374, 9.014, 17.726], [1.611, 5.545, 17.915], [2.893, 2.158, 18.332], [-0.324, 5.846, 15.027], [7.344, 2.469, 13.669], [6.301, 7.782, 15.324], [6.937, 3.934, 14.034], [1.379, 9.69, 13.551], [3.766, 0.94, 15.861], [6.101, 0.37, 13.814], [5.315, 6.264, 12.447]]}, "run_times": ["melt and quench of 2 cells with the learned potential PET-MAD, 64 runs (158 atoms): 2,095 to 4,221 s each on 4 vCPUs (AMD EPYC, Intel Xeon).", "r²SCAN relaxation, 125 runs (158 atoms): 93 to 1,151 s each on 16 vCPUs (AMD EPYC, Intel Xeon).", "HSE06 single point, 4 runs (158 atoms): 336 to 896 s each on 16 vCPUs (AMD EPYC, Intel Xeon)."]}